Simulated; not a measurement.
{"formula": "CuHgSeBr", "space_group": "Pmma", "property": "point defect", "of": {"defect": "Li on Hg's site", "site": ["Hg", "2f", 0.25, 0.5, 0.7152]}, "method": {"name": "r²SCAN+rVV10 supercell at one k-point, searched from several starting structures in PBEsol, corrected for its size, and set against HSE06's band edges", "program": "VASP 6.6.1, with our DFT code for the band edges and the permittivity, and pydefect 0.10.1 for the correction", "known_error": "Twenty-four acceptors' levels were 0.26 eV from measured ones on average, and mostly too deep; formation energies were 0.5 eV off for Schottky and Frenkel pairs, nearly all in halides, and a like calculation of neutral oxygen vacancies was 0.8 eV off."}, "notes": ["Only the nearest neighbours are listed, so longer bonds may be left out.", "The remaining notes are on the crystal's structure and ground state.", "r²SCAN binds monovalent Cu in halides too weakly against divalent Cu and the metal, by 0.3 to 0.5 eV for each Cu atom in our tests against measurement. So it makes the real CuCl, CuBr and CuI unstable, and halides with less Cu too stable.", "r²SCAN+rVV10 puts Cu's and Ag's filled d levels too high, so such a compound's gap is typically 0.6 to 1.1 eV too narrow, and can close."], "caution": "Some of these results are doubtful; see the notes after them.", "values": {"host_band_gap_eV": 1.82, "stable_charges": [0, -1], "further_charges_may_be_stable": true, "transition_levels": [{"charges": "0/-1", "above_valence_band_eV": null, "below_conduction_band_eV": null}], "formation_energy_with_fermi_level_at_valence_band_top_eV": {"0": null, "-1": 1.7}, "formation_energy_with_fermi_level_in_mid_gap_eV": 0.8, "growth_for_these_energies": {"chemical_potentials_from_elements_at_0_K_eV": {"Li": -2.79, "Hg": -0.3}, "in_equilibrium_with": ["the phases into which the crystal would decompose, in its place", "solid Cu₃Br₄ from OQMD", "solid HgBr from the Materials Project", "solid Cu₃Se₂ from the Materials Project", "solid Hg₃Se₂Br₂ from the Materials Project", "solid LiBr from the Materials Project"]}}, "structure": {"cell": {"a": 9.883, "b": 4.264, "c": 9.631}, "sites": [["Cu", "4i", 0.1109, 0, 0.279], ["Hg", "2b", 0, 0.5, 0], ["Hg", "2f", 0.25, 0.5, 0.7152], ["Se", "4j", -0.004, 0.5, 0.7399], ["Br", "2e", 0.25, 0, 0.0486], ["Br", "2e", 0.25, 0, 0.4878]], "relaxed_in": "r²SCAN+rVV10", "starting_structure": "a measured one from the Crystallography Open Database"}, "ground_state": {"method": "r²SCAN+rVV10", "program": "our DFT code", "energy_above_hull_meV_per_atom": 23, "magnetic_order": "none"}, "notes_on_the_results": {"notes": ["Charges from +1 to −1 were calculated, in a supercell of 48 atoms whose images lie 9.6 Å apart. There, at one mean-value k-point, away from Γ, VASP relaxed nine defect structures with PBEsol, and then, with r²SCAN+rVV10, the best at each charge that the defect held. A relaxation stops, often at its first step in the second functional, once it is predicted to gain under 4 meV more in the first or 8 meV in the second, and that gain is counted. One that runs out of steps may have up to 50 meV left. The size correction (after Kumagai and Oba) uses a static permittivity of 9.1 to 13.5 by axis. Of two sites it is on the one that is lowest at a charge of −1, by 0.38 eV in PBEsol. Its other charges were started only there, and on another site its levels may differ.", "Aligned by the mean electrostatic potential, HSE06's valence-band top lies 0.74 eV below r²SCAN+rVV10's, and its conduction-band bottom 0.21 eV above r²SCAN+rVV10's, whose gap is 0.86 eV with the supercell's settings. These values leave out spin–orbit coupling, which hardly changes the ground state's gap. Unless it is said below, a deep level stays put while those edges move, so its depth changes by that edge's shift.", "The level (0/−1) isn't settled: at a charge of 0, the search for a trapped hole found only one that has at most a quarter of its orbital on any one atom, and whose depth this method can't give. Such a carrier can still be a small polaron that one atom shares with its neighbours. By r²SCAN or r²SCAN+rVV10, with the self-interaction taken out, most that we examined had over two thirds of their orbital on seven atoms. It isn't known whether the defect can turn positive.", "At a charge of −1, it has 2 Se at 2.52 Å and 2 Br at 2.56 Å, where Hg had 2 Se at 2.52 Å and 2 Br at 3.06 Å, and lies 0.7 Å off the site.", "By these energies the crystal can't form from Br₂ at 1000 K and 1 bar (−1.08 eV for Br), so, of the growths that its competing phases allow, the one that needs the least of that gas is taken, whether or not it is the best. These energies put the crystal 23 meV per atom above its competing phases of other formulas, which is within the functional's error, so it is taken as level with them, which narrows the chemical potentials' range or fixes them.", "These further numbers aren't settled. A state at a charge of 0 isn't counted, since a carrier might trap itself more deeply. If it is counted, then by r²SCAN+rVV10's own states, at 0 and −1, (0/−1) lies 0.10 eV above the valence-band top. A carrier in a wide orbital is counted from its band edge there, and moves with it from r²SCAN to HSE06. The energy of a hole in a wide orbital depends on the cell. At its one k-point, the perfect crystal's highest filled level lies 0.12 eV below the valence-band top. At a charge of 0 the search for a trapped hole found one that is bound by 0.40 eV, but only 19% of it lies on its leading atom. The distortion that traps the hole costs 0.13 eV, so that its light would peak at 1.28 eV.", "These numbers aren't settled, and are only for information. With the Fermi level at the valence-band top, the formation energy came out at 1.59 eV or less at a charge of 0. A bound isn't a run's energy, but that of the next charge with a weakly bound carrier added.", "With the Fermi level less than 0.11 eV below the conduction-band bottom its energy is below zero, so it would form until it had pushed the Fermi level back."]}, "run_times": {"this_property": ["Our DFT code, r²SCAN single point, 2 runs (16 atoms): 16 s (24 k-points) and 31 s (108 k-points) on 4 vCPUs (AMD EPYC).", "Our DFT code, r²SCAN single point with band energies (16 atoms, 72 k-points, bands at 81 k-points): 34 s on 16 vCPUs (AMD EPYC).", "Our DFT code, r²SCAN single point with band energies (16 atoms, 72 k-points, bands at 4 k-points): 26 s on 4 vCPUs (AMD EPYC).", "Our DFT code, HSE06 single point with band energies (16 atoms, 63 k-points, bands at 2 k-points): 2.1 min on 32 vCPUs (AMD EPYC).", "Our DFT code, r²SCAN single point with band energies (16 atoms, 63 k-points, bands at 4 k-points): 15 s on 4 vCPUs (AMD EPYC).", "Our DFT code, r²SCAN DFPT Γ-point phonons, permittivity and Born charges with their ground state (16 atoms, 72 k-points, further k-points of its own for the field's response): 3.1 min on 16 vCPUs (AMD EPYC).", "pydefect, finite-size charge corrections, 12 runs: 2 to 4 s each on 4 vCPUs (AMD EPYC), summing to 28 s.", "Its runs, timed or not, include those on the perfect crystal, and any on an element, but not those behind its hull of competing phases."]}}